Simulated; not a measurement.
{"formula": "SbSI", "space_group": "Pnma", "property": "band gap", "method": {"name": "HSE06, without phonons or spin–orbit coupling, but for the values that name the coupling", "program": "dft", "known_error": "In our tests on 150 semiconductors to which it gave 1 to 4 eV, HSE06 missed the measured gap by 0.3 eV on average, and was up to about 1 eV too narrow in ionic ones."}, "notes": ["HSE06's band edges were sought on its k-mesh, at points where the ground state's bands lie at or near their edges, and where its own levels pointed to a narrower gap. So a place that symmetry doesn't fix is usually taken from those bands, and is only rough.", "The change that spin–orbit coupling makes to the gap is from HSE06 made self-consistent with it.", "In our tests on 16 gaps under 4 eV, HSE06 with the coupling was 0.2 eV narrower than measured on average, and it can be 1 eV narrower in an ionic crystal.", "Coordinates of k are in the reciprocal axes of the conventional cell."], "structure": {"cell": {"a": 10.133, "b": 4.073, "c": 9.502}, "sites": [["Sb", "4c", 0.1377, 0.25, 0.0814], ["S", "4c", 0.0247, 0.25, 0.8486], ["I", "4c", 0.1668, 0.25, 0.4488]], "relaxed_in": "r²SCAN+rVV10", "starting_structure": "a calculated one from the Materials Project"}, "values": {"band_gap_eV": 2.07, "gap_type": "indirect", "valence_top_at": "near k = (0, 0.12, 0.23)", "conduction_bottom_at": "zone-boundary point k = (0.5, 0, 0.5)", "least_direct_gap_eV": 2.27, "least_direct_gap_at": "near k = (0.28, 0, 0.24)", "band_gap_with_spin_orbit_eV": 1.85, "least_direct_gap_with_spin_orbit_eV": 2.04}, "measured": ["Measured: band gap 1.89 eV (paraelectric orthorhombic Pnma, single crystal, 300 K, optical absorption spectroscopy).", "Measured: band gap 1.88 eV.", "Measured: smallest direct gap 1.88 eV (paraelectric, along c, 298 K, E parallel to c, absorption edge)."], "ground_state": {"method": "r²SCAN+rVV10", "program": "dft", "energy_above_hull_meV_per_atom": 37, "band_gap_eV": 1.67, "band_gap_with_spin_orbit_eV": 1.47, "magnetic_order": "none"}, "notes_on_the_results": {"notes": ["The remaining notes are on the crystal's structure and ground state.", "The crystal lies 37 meV per atom above another structure of this formula, a measured one (COD 1537520) in space group Pnma too, whose strongest bonds, judged by their lengths, form chains."]}, "run_times": {"this_property": ["HSE06 single point with band energies, 2 runs (12 atoms): 14 s (8 k-points, bands at 3 k-points) and 27 s (32 k-points, bands at 2 k-points) on 16 vCPUs (AMD EPYC).", "HSE06+SOC single point with band energies (12 atoms, 8 k-points, bands at 3 k-points): 85 s on 16 vCPUs (AMD EPYC).", "Together these used 34 vCPU-minutes."]}}